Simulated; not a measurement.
{"formula": "U2PtSi2", "space_group": "C2/m", "property": "Bader charges", "method": {"name": "r²SCAN, with Bader's analysis of the density", "program": "our DFT code", "known_error": "In our tests on over 100 crystals, our DFT code's and VASP's mean charges of an element differed by 0.01 e in the median, and by about 0.3 e at most, in perchlorates, where our DFT code's match a calculation with all the electrons."}, "notes": ["Sites are numbered by element in the order of the structure's list, and are given only where an element's atoms differ by 0.05 e or more.", "A Bader charge is not an oxidation state: in a salt it's usually smaller, and in an alloy it also counts how the atoms share the space.", "Our own script averages the atoms' charges, and gives any maximum of the density on a bond between two like atoms of a non-metal or metalloid to those atoms.", "Electrons between the atoms, as in an electride, count as an atom's unless the density has a maximum there.", "The values leave out spin–orbit coupling.", "The remaining notes are on the crystal's structure and ground state.", "A partly filled 5f shell has several states in r²SCAN, and a calculation can end in one that is up to 0.1 eV per atom above the lowest, with another gap and another ranking of the magnetic orders. In our tests, r²SCAN's volumes for metals with moments on uranium ran from 4% too small to 7% too large.", "DFT can miss strong correlation in the 5f bands of uranium, so the real states at the Fermi level may be quite different.", "r²SCAN can give a metal moments that are too large, or that the real one lacks, and can choose the wrong order."], "caution": "The crystal's structure or ground state is in some doubt; see the notes after the results.", "structure": {"cell": {"a": 10.852, "b": 3.999, "c": 9.351, "beta": 110.41}, "sites": [["U", "4i", 0.0067, 0, 0.3663], ["U", "4i", 0.2085, 0, 0.0694], ["Pt", "4i", 0.2947, 0, 0.6815], ["Si", "4i", 0.326, 0, 0.4218], ["Si", "4i", 0.4896, 0, 0.1223]], "relaxed_in": "r²SCAN", "starting_structure": "a calculated one from the Alexandria database"}, "values": {"mean_charges_e": {"U": 1.09, "Pt": -1.85, "Si": -0.16}, "charges_of_unlike_sites_e": {"U1": 1.22, "U2": 0.96, "Si1": 0.24, "Si2": -0.56}, "mean_basin_volumes_Å3": {"U": 20.2, "Pt": 22.5, "Si": 16.1}}, "ground_state": {"method": "r²SCAN", "program": "our DFT code", "energy_above_hull_meV_per_atom": 91, "magnetic_order": "antiferromagnetic"}, "notes_on_the_results": {"notes": ["The remaining notes are on the crystal's structure and ground state.", "The ground state's moments on uranium are the spins alone, without the orbital moments that spin–orbit coupling brings. The real moments on uranium, and their order, may be quite different, and in many such metals they vanish.", "In its magnetic order, a distortion strains the crystal by up to 0.3% and shifts atoms by up to 0.02 Å, which is averaged out in the structure that is given."]}, "run_times": {"this_property": ["Our DFT code, r²SCAN single point with Bader charges (20 atoms, 270 k-points, spin-polarised): 15 min on 16 vCPUs (Intel Xeon)."]}}